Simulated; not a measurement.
{"fragment": "CH3CNCH3", "formula": "C3H6N", "face": "η₂-CuAl(001)", "about": "Part of a network of reactions for the thermal atomic layer deposition of CuAl on itself. The slab was cut from the crystal at rev-vdW-DF2's lattice (a = 12.064, b = 4.085, c = 6.914 Å), and is 11.3 Å thick, with its lowest 70% of atoms held and Al and Cu outermost. That cell is monoclinic, with β = 124.9°. In rev-vdW-DF2 it had the lowest surface energy of 43 endings of 6 low-index faces that aren't polar, each in its smallest cell, at chemical potentials midway between those of the film's equilibria with its two neighbouring solids. In rev-vdW-DF2's tests of this slab with Cl, CO and an adatom, a finer k-mesh than the energies' moved an energy of adsorption by up to 0.02 eV (1.6%), a wider cell (where the site was the same) by 0.01 eV (1.1%), and more held layers by 0.05 eV (3.6%), where the percentages are of those energies' mean size. The film is taken to be this form of the crystal, though it may grow in another, or be amorphous.", "method": "Plane-wave PAW DFT. rev-vdW-DF2 made the structures and vibrations, from starts that learned potentials proposed, and r²SCAN+rVV10, optB88-vdW and RPBE are single points on those structures. optB88-vdW is close kin to rev-vdW-DF2, so their agreement shows little, and RPBE has no dispersion, so it binds large fragments too weakly. A star marks what is adsorbed. Each fragment is alone in its cell on a clean face, where a film that grows is crowded and rough. Energies are electronic, with no zero-point energy unless they say so. The slab is Al60Cu55, with its lowest 80 atoms held, in a cell of 1.23 nm² by 27.5 Å, with a dipole correction. Its k-mesh is 2×2 shifted for structures and 3×3 shifted for energies, which are extrapolated from a Gaussian smearing of 0.2 eV. Each energy had a search for lower electronic states. rev-vdW-DF2's also tested for a magnet, and the other methods have spin only where it found one. Free molecules and solids were relaxed in rev-vdW-DF2 too, in cells and meshes of their own, and each method has one cutoff for them and the slab. Atoms count as bonded within 1.22 times the sum of their covalent radii plus 0.1 Å, and hollows of different stacking aren't told apart. Wavenumbers are with the slab held still, so by the reduced mass the stretch of a bond to one of its atoms is too low, by up to about half where that atom is much the lighter.", "search": "The learned potential PET-MAD relaxed 112 starts, which were made by docking it at random sites. It then tried 64 changes to the lowest. Another learned potential relaxed 144 more starts. DFT relaxed 2 of the proposed structures.", "known_errors": ["Against 9 binding energies of H, O and small molecules on Ru, Rh and Ir, derived from measurements, the mean absolute error was 0.33 eV (29% of the mean size) in rev-vdW-DF2, 0.49 (43%) in r²SCAN+rVV10, 0.33 (29%) in optB88-vdW and 0.29 (25%) in RPBE. In rev-vdW-DF2, all of them were too strong. RPBE's error is mostly that of NH₃ and two alkanes, which it binds too weakly or not at all. In rev-vdW-DF2, 7 differences between them of over 0.2 eV (0.61 on average) were 25% off, and 100% had the right sign. So rev-vdW-DF2 missed our pass mark (0.2 eV and 25%, with differences under 50% off and 85% right in sign). Trends between faces are barely tested. No measured case had a halogen, a precursor or a large ligand, or was on Mo or a compound.", "A random 75 early fragments were searched again, about three times as hard and from another seed. In rev-vdW-DF2 that found a state over 0.1 eV lower (3% of a mean formation energy) in 6 of them, by at most 0.8 eV. The larger ones among them had had about 50 to 65 starts on PET-MAD, where later ones have 112."], "formation_energy_eV": {"reaction": "3 CH4(g) + NH3(g) → CH3CNCH3* + 4.5 H2(g)", "rev-vdW-DF2": 2.0, "r²SCAN+rVV10": 2.41, "optB88-vdW": 1.82, "RPBE": 3.12, "range": "1.30 eV, 56% of their mean size (0.59 eV without RPBE)", "signs": "agree"}, "in_rev-vdW-DF2": {"bonded": "C to 1 Al; N to 1 Al", "bonds_to_the_slab_Å": {"C5–Al(s)": [2.04], "N6–Al(s)": [1.98]}, "own_bonds_Å": {"C1–C5": 1.5, "C5–N6": 1.31, "N6–C7": 1.47}, "bader_charge_e": -0.92, "bader_charges_e": {"C1": -0.0, "C5": 0.04, "N6": -1.36, "C7": 0.3}, "work_function_eV": {"clean": 4.09, "with_it": 3.49}, "largest_move_of_a_slab_atom_Å": 0.42, "poses_and_their_eV_above_it_on_the_structures_mesh": [["C to 1 Al; N to 1 Al", 0.0], ["C to 1 Cu; N to 1 Al", 0.58]], "structure_Å": "C1 0.00 0.00 3.26; H2 -0.09 0.91 3.88; H3 -1.00 -0.44 3.15; H4 0.64 -0.71 3.82; C5 0.59 0.35 1.92; N6 1.81 0.83 1.86; C7 2.62 0.99 3.07; H8 2.84 0.01 3.53; H9 3.58 1.47 2.80; H10 2.11 1.62 3.82; Al(s) -0.45 -0.09 0.22; Al(s) 2.63 1.36 0.13"}, "run_times": ["a search for a fragment's poses with the learned potential PET-MAD (125 atoms): 637 s on 16 vCPUs (AMD EPYC).", "relaxations with a learned potential, and not DFT (125 atoms): 14 s on one shared H100.", "rev-vdW-DF2 relaxation of a slab, 3 runs (115 to 125 atoms): 109 to 277 s each on 16 vCPUs (AMD EPYC, Intel Xeon).", "rev-vdW-DF2 single point on a slab, with a search for lower electronic states, 3 runs (115 to 125 atoms): 61 to 696 s each on 16 vCPUs (AMD EPYC, Intel Xeon).", "r²SCAN+rVV10 single point on a slab, with a search for lower electronic states, 2 runs (115 to 125 atoms): 171 to 543 s each on 16 vCPUs (AMD EPYC, Intel Xeon).", "optB88-vdW single point on a slab, with a search for lower electronic states, 2 runs (115 to 125 atoms): 62 to 266 s each on 16 vCPUs (AMD EPYC, Intel Xeon).", "RPBE single point on a slab, with a search for lower electronic states, 2 runs (115 to 125 atoms): 43 to 50 s each on 16 vCPUs (AMD EPYC).", "rev-vdW-DF2 force constants of an adsorbate by finite differences in the DFT code, 2 runs (125 atoms): 1,398 to 1,964 s each on 16 vCPUs (Intel Xeon)."]}